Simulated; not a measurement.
{"material": "Hf(0001) on C-ended W₂C(110) (ζ-Fe₂N structure)", "family": "metal films on ceramics with which they would react", "design": {"metal": "Hf(0001)", "substrate": "W2C(110):C"}, "interface": "Hf(0001) on C-ended W₂C(110) (ζ-Fe₂N structure)", "metal_structure": "hcp", "model": "A clean film on a clean face, at 0 K. It is strained to a common cell with at least six of its atoms to a layer, and never to a smaller one or a multiple of that, even where the two lattices match, so it usually meets the face at many different sites. The work of adhesion is the work to part them, or twice the metal's surface energy if that is less. The contact angle follows from it by the Young–Dupré equation.", "method": "r²SCAN+rVV10 with PAW at 450 eV, in the DFT code. The learned potential PET-MAD searched for the face's reconstruction and the film's placing, and DFT relaxed the lowest that it found, with the ceramic's lower half held and the film's outer layers rigid. There is no dipole correction. Each material's crystal and surface energy, and an insulator's band edges, were calculated once beforehand, and aren't among this design's timed runs.", "check_against_measurements": {"summary": "This method failed its check. On 45 pairs that would react, changes in the work of adhesion were 1.3 J/m² from those of liquid drops, mostly read at second hand, where 0.45 was allowed and predicting none gives 0.94. Under half of the large changes had the right sign. The drops' works were divided by 0.78, for temperature. A real drop lies on the products of its reaction, while this film lies on the unreacted crystal. The angle was not scored, and the height and any barrier are unchecked.", "properties": {}}, "known_limit": "The work to part is the strained film's, while the metal's surface energy is the unstrained one. The contact angle, the cap on the work of adhesion and any interface energy therefore mix the two, and may be biased where the strain changes the film's area by over 5%, as it does in this cell. The size of that bias wasn't calculated.", "warnings": ["This face's ending names its highest atoms, or an ionic crystal's highest cation, which needn't make up its whole outer plane."], "work_of_adhesion_J_per_m2": 4.33, "work_to_part_J_per_m2": 4.8, "work_to_part_before_sides_relax_J_per_m2": 5.95, "work_to_part_by_PET_MAD_J_per_m2": 4.43, "given_back_as_sides_relax_J_per_m2": {"film": 0.66, "ceramic": 0.49}, "contact_angle_degrees": 0, "metal_surface_energy_J_per_m2": 2.17, "ceramic_surface_energy_mean_of_both_faces_J_per_m2": 3.34, "first_layer_above_highest_ceramic_atom_angstrom": 1.51, "first_layer_to_nearest_ceramic_atom": {"Hf–W": {"least_angstrom": 2.67, "mean_angstrom": 2.89, "film_atoms": 10, "film_atoms_near_the_least": 7, "near_means_within_angstrom": 0.35}, "Hf–C": {"least_angstrom": 2.21, "mean_angstrom": 2.48, "film_atoms": 10, "film_atoms_near_the_least": 8, "near_means_within_angstrom": 0.35}}, "in_the_top_angstrom_of_a_cell_of_the_bare_face": "4 C and 2 W", "area_angstrom2": 79.8, "film_principal_strains": [-0.0359, -0.0585], "angle_as_laid_between_film_shortest_in_plane_bond_and_face_shortest_repeat_degrees": 30.6, "k_mesh": [5, 2, 1], "crystals": ["W₂C is indexed in Pbcn, with a = 4.710 Å, b = 6.064 Å, c = 5.195 Å, as DFT relaxed it. It started from the Materials Project's entry mp-2034, which PET-MAD relaxed first."], "structure_relaxed_by_PET_MAD": {"cell_angstrom": [[0.0, -5.195, 0.0], [15.358, 0.0, 0.0], [0.0, 0.0, 31.069]], "elements": ["W", "W", "W", "W", "C", "C", "C", "C", "C", "C", "C", "C", "W", "W", "W", "W", "W", "W", "W", "W", "W", "W", "W", "W", "W", "W", "W", "W", "C", "C", "C", "C", "C", "C", "C", "C", "W", "W", "W", "W", "W", "W", "W", "W", "W", "W", "W", "W", "W", "W", "W", "W", "C", "C", "C", "C", "C", "C", "C", "C", "W", "W", "W", "W", "W", "W", "W", "W", "W", "W", "W", "W", "Hf", "Hf", "Hf", "Hf", "Hf", "Hf", "Hf", "Hf", "Hf", "Hf", "Hf", "Hf", "Hf", "Hf", "Hf", "Hf", "Hf", "Hf", "Hf", "Hf", "Hf", "Hf", "Hf", "Hf", "Hf", "Hf", "Hf", "Hf", "Hf", "Hf", "Hf", "Hf", "Hf", "Hf", "Hf", "Hf", "Hf", "Hf", "Hf", "Hf"], "positions_angstrom": [[10.595, -2.111, 15.557], [2.935, -2.12, 15.467], [14.482, -0.441, 15.728], [6.73, -0.457, 15.469], [8.602, -1.385, 15.925], [1.093, -1.192, 15.736], [12.549, -1.32, 15.74], [5.045, -1.647, 16.089], [11.353, -3.905, 14.839], [3.633, -3.952, 14.816], [15.202, -3.863, 14.89], [7.47, -3.84, 14.854], [9.381, -4.75, 14.829], [1.745, -4.734, 14.647], [13.29, -3.023, 14.76], [5.483, -3.101, 14.59], [12.091, -0.398, 13.869], [4.394, -0.464, 13.906], [8.252, -2.167, 13.917], [0.548, -2.172, 13.853], [10.886, -3.036, 12.924], [3.192, -3.021, 12.846], [14.716, -4.77, 12.945], [7.109, -4.744, 12.886], [9.712, -0.415, 12.032], [2.015, -0.422, 12.002], [13.534, -2.186, 12.038], [5.883, -2.166, 11.992], [11.626, -1.295, 11.985], [3.961, -1.276, 11.982], [7.809, -1.308, 11.99], [0.095, -1.298, 11.975], [14.301, -3.901, 11.059], [6.639, -3.887, 11.03], [10.473, -3.899, 11.045], [2.787, -3.909, 11.011], [12.384, -4.765, 11.039], [4.718, -4.762, 11.048], [8.559, -3.022, 11.04], [0.85, -3.032, 11.036], [15.056, -0.422, 10.085], [7.377, -0.422, 10.085], [11.216, -2.176, 10.085], [3.537, -2.176, 10.085], [13.761, -3.032, 9.182], [6.082, -3.032, 9.182], [9.921, -4.761, 9.183], [2.242, -4.761, 9.183], [12.62, -0.327, 8.243], [4.942, -0.327, 8.243], [8.781, -2.272, 8.242], [1.103, -2.272, 8.242], [14.537, -1.285, 8.284], [6.859, -1.285, 8.284], [10.698, -1.313, 8.284], [3.019, -1.313, 8.284], [10.879, -4.058, 5.502], [3.2, -4.058, 5.502], [14.718, -3.735, 5.5], [7.039, -3.735, 5.5], [0.01, -4.768, 7.279], [7.689, -4.768, 7.279], [11.529, -3.025, 7.279], [3.85, -3.025, 7.279], [10.107, -0.471, 6.526], [2.428, -0.471, 6.526], [13.947, -2.126, 6.526], [6.268, -2.126, 6.526], [9.094, -3.071, 5.757], [1.415, -3.071, 5.757], [12.934, -4.722, 5.756], [5.256, -4.722, 5.756], [1.998, -5.478, 17.735], [0.42, -8.108, 16.93], [5.279, -5.419, 17.869], [3.826, -7.967, 17.925], [8.464, -5.376, 17.869], [7.009, -8.095, 17.004], [11.589, -4.851, 16.9], [9.835, -7.904, 18.082], [14.396, -5.15, 18.377], [12.867, -7.537, 17.794], [3.707, -6.07, 20.382], [2.07, -8.747, 20.251], [6.82, -6.18, 20.395], [5.278, -8.714, 20.374], [9.88, -6.076, 20.474], [8.282, -8.74, 20.413], [12.826, -6.134, 20.558], [11.478, -8.775, 20.381], [0.727, -6.125, 20.526], [14.452, -8.514, 20.472], [2.176, -5.284, 23.055], [0.64, -7.882, 23.055], [5.247, -5.284, 23.055], [3.712, -7.882, 23.055], [8.319, -5.284, 23.055], [6.783, -7.882, 23.055], [11.39, -5.284, 23.055], [9.855, -7.882, 23.055], [14.462, -5.284, 23.055], [12.926, -7.882, 23.055], [3.712, -6.15, 25.569], [2.176, -8.747, 25.569], [6.783, -6.15, 25.569], [5.247, -8.747, 25.569], [9.855, -6.15, 25.569], [8.319, -8.747, 25.569], [12.926, -6.15, 25.569], [11.39, -8.747, 25.569], [0.64, -6.15, 25.569], [14.462, -8.747, 25.569]]}, "structure_relaxed_by_DFT": {"cell_angstrom": [[0.0, -5.195, 0.0], [15.358, 0.0, 0.0], [0.0, 0.0, 31.069]], "elements": ["W", "W", "W", "W", "C", "C", "C", "C", "C", "C", "C", "C", "W", "W", "W", "W", "W", "W", "W", "W", "W", "W", "W", "W", "W", "W", "W", "W", "C", "C", "C", "C", "C", "C", "C", "C", "W", "W", "W", "W", "W", "W", "W", "W", "W", "W", "W", "W", "W", "W", "W", "W", "C", "C", "C", "C", "C", "C", "C", "C", "W", "W", "W", "W", "W", "W", "W", "W", "W", "W", "W", "W", "Hf", "Hf", "Hf", "Hf", "Hf", "Hf", "Hf", "Hf", "Hf", "Hf", "Hf", "Hf", "Hf", "Hf", "Hf", "Hf", "Hf", "Hf", "Hf", "Hf", "Hf", "Hf", "Hf", "Hf", "Hf", "Hf", "Hf", "Hf", "Hf", "Hf", "Hf", "Hf", "Hf", "Hf", "Hf", "Hf", "Hf", "Hf", "Hf", "Hf"], "positions_angstrom": [[10.588, -2.131, 15.6], [2.958, -2.099, 15.447], [14.512, -0.438, 15.7], [6.759, -0.472, 15.402], [8.604, -1.372, 15.814], [1.104, -1.197, 15.753], [12.554, -1.333, 15.726], [5.118, -1.647, 16.094], [11.348, -3.916, 14.822], [3.665, -3.958, 14.841], [15.208, -3.868, 14.837], [7.504, -3.869, 14.766], [9.415, -4.792, 14.761], [1.763, -4.751, 14.619], [13.275, -3.025, 14.699], [5.501, -3.085, 14.57], [12.108, -0.423, 13.857], [4.421, -0.47, 13.878], [8.285, -2.203, 13.837], [0.574, -2.148, 13.838], [10.901, -3.041, 12.934], [3.238, -3.029, 12.864], [14.747, -4.752, 12.934], [7.113, -4.741, 12.857], [9.728, -0.411, 12.028], [2.023, -0.422, 11.984], [13.544, -2.192, 12.026], [5.88, -2.161, 11.981], [11.629, -1.301, 11.969], [3.959, -1.283, 11.963], [7.811, -1.31, 11.95], [0.099, -1.3, 11.959], [14.297, -3.909, 11.051], [6.63, -3.889, 11.013], [10.471, -3.895, 11.045], [2.784, -3.891, 11.015], [12.373, -4.766, 11.023], [4.707, -4.751, 11.044], [8.553, -3.027, 11.021], [0.851, -3.044, 11.034], [15.056, -0.422, 10.085], [7.377, -0.422, 10.085], [11.216, -2.176, 10.085], [3.537, -2.176, 10.085], [13.761, -3.032, 9.182], [6.082, -3.032, 9.182], [9.921, -4.761, 9.183], [2.242, -4.761, 9.183], [12.62, -0.327, 8.243], [4.942, -0.327, 8.243], [8.781, -2.272, 8.242], [1.103, -2.272, 8.242], [14.537, -1.285, 8.284], [6.859, -1.285, 8.284], [10.698, -1.313, 8.284], [3.019, -1.313, 8.284], [10.879, -4.058, 5.502], [3.2, -4.058, 5.502], [14.718, -3.735, 5.5], [7.039, -3.735, 5.5], [0.01, -4.768, 7.279], [7.689, -4.768, 7.279], [11.529, -3.025, 7.279], [3.85, -3.025, 7.279], [10.107, -0.471, 6.526], [2.428, -0.471, 6.526], [13.947, -2.126, 6.526], [6.268, -2.126, 6.526], [9.094, -3.071, 5.757], [1.415, -3.071, 5.757], [12.934, -4.722, 5.756], [5.256, -4.722, 5.756], [2.038, -5.504, 17.682], [0.407, -8.166, 16.878], [5.348, -5.41, 17.822], [3.971, -7.982, 17.817], [8.627, -5.406, 17.778], [7.195, -8.128, 16.88], [11.632, -4.874, 16.877], [9.939, -7.929, 18.173], [14.43, -5.204, 18.35], [12.921, -7.582, 17.75], [3.755, -6.075, 20.35], [2.123, -8.753, 20.148], [6.907, -6.197, 20.298], [5.326, -8.708, 20.32], [9.915, -6.021, 20.427], [8.235, -8.786, 20.325], [12.817, -6.177, 20.48], [11.584, -8.801, 20.367], [0.825, -6.14, 20.455], [14.518, -8.5, 20.411], [2.204, -5.298, 23.039], [0.668, -7.895, 23.039], [5.276, -5.298, 23.039], [3.74, -7.895, 23.039], [8.347, -5.298, 23.039], [6.811, -7.895, 23.039], [11.418, -5.298, 23.039], [9.883, -7.895, 23.039], [14.49, -5.298, 23.039], [12.954, -7.895, 23.039], [3.74, -6.164, 25.552], [2.204, -8.761, 25.552], [6.811, -6.164, 25.552], [5.276, -8.761, 25.552], [9.883, -6.164, 25.552], [8.347, -8.761, 25.552], [12.954, -6.164, 25.552], [11.418, -8.761, 25.552], [0.668, -6.164, 25.552], [14.49, -8.761, 25.552]]}, "work_of_adhesion_is_capped": "The calculated work to part is larger than the metal's own work of cohesion, so the work of adhesion is the latter. The work to part is the interface's, and a margin of under about 0.1 J/m² doesn't settle which would break first.", "notes_on_the_results": {"warnings": ["The ceramic's top, from which the height is taken, is at its highest C, and 0.34 Å above the bare face's. Of the atoms in its outer 1 Å, 1 of 8 C has risen by 0.34 Å, 3 of 5 W have risen by 0.15 to 0.25 Å and 1 of 8 C has sunk by 0.14 Å. The rest have kept their heights within 0.1 Å.", "By PET-MAD's energies of known phases, these two would react, by 0.45 eV an atom. This is their contact before any new phase has grown."]}, "run_times": ["search of a film's placings with PET-MAD (112 atoms): 92 s on 16 vCPUs (AMD EPYC).", "r²SCAN+rVV10 relaxation of a slab, 5 runs (40 to 112 atoms): 80 to 1,888 s each on 16 vCPUs (Intel Xeon)."]}